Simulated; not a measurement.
{"formula": "La2Pd7Al12", "space_group": "P-6", "property": "optical response and colour of a metal", "method": {"name": "r²SCAN", "program": "dft", "known_error": "In our tests on 21 metals, its reflectance near 633 nm missed the measured one by 4 percentage points in the median, but by 19 to 28 in copper, TiN and AuAl₂, and in an earlier test by 38 in VN."}, "notes": ["The spectrum is that of independent particles, without local fields or spin–orbit coupling. The free electrons' damping isn't calculated, but taken as 0.1 eV. The transitions between bands are smeared by 0.1 eV, and their lifetimes, which would smooth peaks and dips, are left out.", "A reflectance is a flat surface's at normal incidence, and the colour is that of its mirror reflection in daylight. They and ε are means over polarisations. The film is free-standing and has that mean ε, and the sunlight is AM1.5G. The sphere is far smaller than the wavelength, and a value for a range is a mean over photon energy. The dip is the lowest clear local minimum from 390 to 750 nm, and its place is only rough.", "r²SCAN misplaces the f levels of La, so the transitions from or to them are unreliable.", "The lowest plasmon is taken as the first energy at which ε₁ rises through zero with an ε₂ under 2, or under 5 if that zero is sharp. The strongest peak of energy loss can lie far higher. Over 8 eV ε₁ often grazes zero, so the plasmon can be many eV wide, and another zero could have counted. Its energy hasn't been tested against measurement."], "structure": {"cell": {"a": 9.932, "c": 4.23}, "sites": [["La", "1a", 0, 0, 0], ["La", "1d", "1/3", "2/3", 0.5], ["Pd", "1e", "2/3", "1/3", 0], ["Pd", "3j", 0.0168, 0.4556, 0], ["Pd", "3k", 0.2504, 0.2454, 0.5], ["Al", "3j", 0.1504, 0.7642, 0], ["Al", "3j", 0.3778, 0.2086, 0], ["Al", "3k", 0.0138, 0.28, 0.5], ["Al", "3k", 0.5482, 0.416, 0.5]], "relaxed_in": "r²SCAN", "starting_structure": "a calculated one from the Alexandria database"}, "values": {"unscreened_plasma_energy_of_free_electrons_eV": 3.26, "least_unscreened_plasma_energy_over_polarisations_eV": 1.94, "polarisation_of_plasmon_and_onset": "along c", "lowest_plasmon_eV": 15.01, "interband_onset_eV": null, "reflectance_percent": {"450 nm": 48, "550 nm": 51, "633 nm": 53, "650 nm": 53}, "permittivity_at_633_nm": {"ε1": -0.21, "ε2": 20}, "dip_in_reflectance": {"wavelength_nm": 450, "reflectance_percent": 48}, "interband_ε2": {"0.5 eV": 71, "0.75 eV": 49, "1 eV": 40, "1.25 eV": 26, "1.5 eV": 22, "2 eV": 19, "3 eV": 16, "5 eV": 7.3}, "plasmonic_quality_−ε1/ε2_at_633_nm": 0.01, "colour_CIELAB": {"L*": 77, "a*": -1, "b*": 2, "C*": 2}, "sunlight_absorbed_by_an_opaque_piece_percent": 42, "daylight_through_a_10_nm_film_percent": 25, "width_of_hyperbolic_range_eV": 0.0, "absorption_of_a_small_sphere_in_water_um2_per_um3": {"400 to 700 nm": 15, "700 to 1350 nm": 5.3}, "mean_interband_ε2_from_800_to_2500_nm": 38}, "ground_state": {"method": "r²SCAN", "program": "dft", "energy_above_hull_meV_per_atom": 14, "magnetic_order": "none"}, "notes_on_the_results": {"notes": ["The free electrons' plasma energy is 3.26 eV (1.9 across c and 4.9 along c). The plasmon is given for light polarised along c, where the crystal conducts best. That polarisation's ε₁ first rises through zero at 1.94 eV, but with an ε₂ of 11 that is too damped to count as a plasmon. The lowest zero that is sharp, or has little loss, is the plasmon at 15.01 eV.", "For light polarised along c, the ε₂ of the transitions between bands is already over 1 at 0.3 eV, the lowest energy that is looked at, so no onset is given. A clear window, in which it stays under 1 just above the plasmon, is looked for only where the plasmon lies under 5 eV.", "At 633 nm, by axis, ε is −0.45 + 24i across c and 0.26 + 11i along c. Depending on the polarisation, it reflects 57% across c and 44% along c, a contrast of 13 points.", "The absorption of a small sphere of it in water has no strong, clear peak between 0.5 and 5 eV, but rises to 71 μm² per μm³ by 5 eV. The sphere's plasmon needs ε₁ near −3.5 and a small ε₂.", "From 1.19 eV to 2.47 eV, ε₁ is negative for one polarisation and positive for another, and that is the widest of several such stretches. But to count as hyperbolic it has to be larger in size than ε₂ in both, and no such range is 0.05 eV wide. Within that stretch it comes nearest at 1.56 eV, where ε is 5.0 + 27i across c and −11 + 12i along c."]}, "run_times": {"this_property": ["r²SCAN single point with independent-particle optics (21 atoms, 250 k-points, 262 bands, k·p interpolation between the k-points): 68 s on 16 vCPUs (AMD EPYC)."]}}